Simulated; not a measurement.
{"formula": "CaTiO3", "space_group": "Cmcm", "property": "spin–orbit splittings at the band edges", "method": {"name": "r²SCAN with spin–orbit coupling", "program": "dft", "known_error": "In our tests on 11 semiconductors with no atom heavier than tellurium, r²SCAN's split-off energies were typically 5% under the measured ones (in Carrier and Wei, arXiv:cond-mat/0403409), while its gaps are usually too narrow, and its spin splittings have had only one test against measurement (Sakano et al., arXiv:1205.3005)."}, "notes": ["The bands, and so the gap, were made self-consistent with spin–orbit coupling, with no atom moved.", "The crystal has an inversion, which with time reversal keeps every level twofold, so no band's spins are split.", "Coordinates of k are in the reciprocal axes of the conventional cell.", "The remaining notes are on the crystal's structure and ground state.", "A real form can lie above another if it is made at high pressure or temperature. DFT can also misrank two forms, as r²SCAN puts rutile above anatase, and hcp Co above bcc.", "The gap in r²SCAN is typically 20 to 30% too narrow, by our tests."], "structure": {"cell": {"a": 7.6, "b": 7.676, "c": 7.667}, "sites": [["Ca", "4c", 0, 0.0099, 0.25], ["Ca", "4c", 0, 0.5148, 0.25], ["Ti", "8d", 0.25, 0.25, 0], ["O", "8e", 0.2054, 0, 0], ["O", "8f", 0, 0.2918, 0.0439], ["O", "8g", 0.2048, 0.7449, 0.25]], "relaxed_in": "r²SCAN", "starting_structure": "a calculated one from the Materials Project"}, "values": {"r²SCAN_gap_without_the_coupling_eV": 2.56, "r²SCAN_gap_with_the_coupling_eV": 2.56, "valence_top_at": "near k = (0.25, 0, 0)", "conduction_bottom_at": "Γ", "valence_spin_splitting_meV": 0, "valence_spin_splitting_coefficient_α_eV_Å": 0, "conduction_spin_splitting_meV": 0, "conduction_spin_splitting_coefficient_α_eV_Å": 0}, "measured": ["Measured on CaTiO3 (Pnma): band gap 3.49 eV.", "Measured on CaTiO3 (orthorhombic, Pnma): band gap 3.6 eV.", "Measured on CaTiO3 (Pnma): band gap 3.5 eV (approximate value)."], "ground_state": {"method": "r²SCAN", "program": "dft", "energy_above_hull_meV_per_atom": 12, "magnetic_order": "none"}, "notes_on_the_results": {"notes": ["Without the coupling, neither edge is a threefold level that lies clear of the other bands, so no split-off energy is given.", "The remaining notes are on the crystal's structure and ground state.", "The crystal lies 12 meV per atom above another structure of this formula, a measured one (COD 1567488) in space group Pnma."]}, "run_times": {"this_property": ["r²SCAN+SOC single point with band energies (20 atoms, 36 k-points, with a search for the band edges): 3.4 min on 16 vCPUs (AMD EPYC)."]}}